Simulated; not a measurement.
{"step": "SiFI* → SiF* + I*", "face": "C54-TiSi₂(131)", "about": "Part of a network of reactions for the thermal atomic layer deposition of TiSi2 on itself. The slab was cut from the crystal at rev-vdW-DF2's lattice (a = 4.805, b = 8.267, c = 8.541 Å), and is 7.5 Å thick, with its lowest 50% of atoms held and Si and Ti outermost. In rev-vdW-DF2 its surface energy is 10% above that of the lowest face that was tried, (111), at chemical potentials midway between those of the film's equilibria with its two neighbouring solids. In rev-vdW-DF2's tests of this slab with Cl, CO and an adatom, a finer k-mesh than the energies' moved an energy of adsorption by up to 0.01 eV (0.8%), a wider cell (where the site was the same) by 0.008 eV (0.5%), and more held layers by 0.01 eV (0.7%), where the percentages are of those energies' mean size. By rev-vdW-DF2's static energies this ending would take up more Si even at the film's Si-poor limit, so a lone fragment here binds to a face that would probably be partly covered. The film is taken to be this form of the crystal, though it may grow in another, or be amorphous.", "method": "Plane-wave PAW DFT in our DFT code. rev-vdW-DF2 made the structures and vibrations, from starts that learned potentials proposed, and r²SCAN+rVV10, optB88-vdW and RPBE are single points on those structures. optB88-vdW is close kin to rev-vdW-DF2, so their agreement shows little, and RPBE has no dispersion, so it binds large fragments too weakly. A star marks what is adsorbed. Each fragment is alone in its cell on a clean face, where a film that grows is crowded and rough. Energies are electronic, with no zero-point energy unless they say so. The slab is Ti24Si48, with its lowest 36 atoms held, in a cell of 1.11 nm² by 22.5 Å, with a dipole correction. Its k-mesh is 2×2 shifted for structures and 3×3 shifted for energies, which are extrapolated from a Gaussian smearing of 0.2 eV. Each energy had a search for lower electronic states. rev-vdW-DF2's also tested for a magnet, and the other methods have spin only where it found one. Wavenumbers are with the slab held still, so by the reduced mass the stretch of a bond to one of its atoms is too low, by up to about half where that atom is much the lighter. Reactants and products are each at their lowest found, and apart, from runs that aren't among those timed here. Atoms count as bonded within 1.22 times the sum of their covalent radii plus 0.1 Å, and hollows of different stacking aren't told apart.", "search": "The learned potential PET-MAD began 18 scans and 40 guesses with the bonds half made, and refined the lowest, which it also tried at 24 other places. Another learned potential climbed from 32 copies of the lowest tops. DFT tried 1 of the lowest paths, and a lower one may exist. Moves between sites and conformers are taken to be faster than the step. One calculator jumped between all these structures, which is the likely cause of any warning on its trajectory's energy.", "known_errors": ["Against 15 barriers of small molecules on Ru, Rh, Ir and NiAl, derived from measurements (three are those of functionals that match molecular beams, one of them RPBE), the mean absolute error was 0.41 eV (46% of the mean size) in rev-vdW-DF2, 0.50 (55%) in r²SCAN+rVV10, 0.35 (39%) in optB88-vdW and 0.16 (18%) in RPBE. On average rev-vdW-DF2 put the 7 from the gas 0.56 eV (77%) too low, the 5 splittings on the surface 0.29 eV (31%) too low and the 3 recombinations 0.28 eV (22%) too high. In rev-vdW-DF2, 29 differences between them of over 0.2 eV (0.87 on average) were 58% off, and 86% had the right sign. So rev-vdW-DF2 missed our pass mark (0.2 eV and 25%, with differences under 50% off and 85% right in sign). RPBE met it. Trends between faces are barely tested. No measured case had a halogen, a precursor or a large ligand, or was on Mo or a silicide.", "A random 162 steps were searched again on PET-MAD alone, about three times as hard and from another seed. In rev-vdW-DF2 its top was over 0.1 eV lower (about 14% of a typical barrier) in 24, and that much higher in 11. Only 10 of the lower ones were converged saddles that lead to the products, and those were at most 0.5 eV lower.", "As a test of the program alone, VASP made r²SCAN+rVV10 single points on the same structures for 1099 steps of smaller fragments without spin. Its barriers differed from our DFT code's by a mean 0.004 eV (0.6% of their mean size), and by at most 0.03."], "outcome": "In DFT a rough band between a minimum of the reactants and one of the products showed no saddle above both, so the top is the highest minimum on it.", "top_above_the_reactants_eV": {"rev-vdW-DF2": 0.08, "r²SCAN+rVV10": 0.07, "optB88-vdW": 0.08, "RPBE": 0.07, "range": "0.01 eV, of values near zero (0.01 eV without RPBE)"}, "reaction_energy_eV": {"rev-vdW-DF2": -0.24, "r²SCAN+rVV10": -0.22, "optB88-vdW": -0.29, "RPBE": -0.34, "range": "0.12 eV, 44% of their mean size (0.07 eV without RPBE)", "signs": "agree"}, "rates": {"about": "By transition-state theory, at kT/h over the highest in free energy of the top and the two sides, with no tunnelling, diffusion or count of equivalent paths. Where two fragments meet, a constant is per site, and is to be multiplied by both coverages. The adsorbate's atoms vibrate harmonically on a rigid slab, with imaginary modes and those under 50 cm⁻¹ raised to that, which understates the entropy of what is loosely bound.", "°C": [200, 300, 400], "forward": {"rev-vdW-DF2_zero_point_change_to_the_top_eV": 0.0, "rev-vdW-DF2_prefactor_over_the_top_at_300_°C_per_s": "1.6e+13", "log10_rate_constant_per_s": {"rev-vdW-DF2": [12.3, 12.5, 12.7], "r²SCAN+rVV10": [12.4, 12.6, 12.7], "optB88-vdW": [12.3, 12.5, 12.7], "RPBE": [12.3, 12.6, 12.7], "range": [0.1, 0.1, 0.0], "range_without_RPBE": [0.1, 0.1, 0.0]}}, "backward": {"rev-vdW-DF2_zero_point_change_to_the_top_eV": 0.0, "rev-vdW-DF2_prefactor_over_the_top_at_300_°C_per_s": "6.1e+12", "log10_rate_constant_per_s": {"rev-vdW-DF2": [9.3, 10.0, 10.5], "r²SCAN+rVV10": [9.6, 10.2, 10.7], "optB88-vdW": [8.8, 9.6, 10.1], "RPBE": [8.3, 9.1, 9.8], "range": [1.3, 1.1, 0.9], "range_without_RPBE": [0.8, 0.6, 0.6]}}}, "in_rev-vdW-DF2": {"apart": {"SiFI*": "F to 1 Ti; Si to 3 Si and 2 Ti; I to 1 Ti", "SiF*": "Si to 3 Si and 2 Ti", "I*": "I to 1 Ti"}, "along_the_path": {"before": {"eV_against_the_top_on_the_structures_mesh": 0.0, "parting_Si2–I3_Å": 2.73, "bonded": "F to 1 Ti; Si to 3 Si and 2 Ti; I to 1 Ti"}, "top": {"eV_against_the_top_on_the_structures_mesh": 0.0, "parting_Si2–I3_Å": 2.73, "bonded": "F to 1 Ti; Si to 3 Si and 2 Ti; I to 1 Ti"}, "after": {"eV_against_the_top_on_the_structures_mesh": -0.19, "parting_Si2–I3_Å": 3.54, "bonded": "Si to 3 Si and 2 Ti; I to 1 Ti"}}, "at_the_top": {"bonds_to_the_slab_Å": {"F1–Ti(s)": [2.33], "Si2–Si(s)": [2.35, 2.36, 2.49], "Si2–Ti(s)": [2.74, 2.79], "I3–Ti(s)": [2.82]}, "own_bonds_Å": {"F1–Si2": 1.72, "Si2–I3": 2.73}, "bader_charge_e": -0.68, "bader_charges_e": {"F1": -0.87, "Si2": 0.62, "I3": -0.43}, "work_function_eV": {"clean": 4.38, "with_it": 4.64}, "d_band_centre_of_the_bonded_atoms_when_clean_eV": 0.95, "largest_move_of_a_slab_atom_Å": 0.19, "wavenumbers_cm-1": "33 40 107 120 184 221 278 302 602", "structure_Å": "F1 0.00 0.00 2.03; Si2 0.63 1.24 1.01; I3 2.60 1.84 2.80; Ti(s) -0.51 -1.05 0.01; Si(s) 1.70 0.04 -0.72; Si(s) -1.27 1.32 -0.60; Si(s) 0.49 3.34 -0.04; Ti(s) 3.11 2.07 0.03"}}, "run_times": ["a search for a fragment's poses with the learned potential PET-MAD (75 atoms): 357 s on 16 vCPUs (AMD EPYC).", "a search for a step's saddles with the learned potential PET-MAD (75 atoms): 1,063 s on 16 vCPUs (Intel Xeon).", "rev-vdW-DF2 search for a saddle and its ends in our DFT code, with the learned potential PET-MAD choosing the steps (75 atoms): 257 s on 16 vCPUs (AMD EPYC).", "rev-vdW-DF2 relaxation of a slab in our DFT code (72 atoms): 31 s on 16 vCPUs (AMD EPYC).", "rev-vdW-DF2 single point on a slab in our DFT code, with a search for lower electronic states, 3 runs (72 to 75 atoms): 17 to 221 s each on 16 vCPUs (AMD EPYC, Intel Xeon).", "r²SCAN+rVV10 single point on a slab in our DFT code, with a search for lower electronic states, 2 runs (72 to 75 atoms): 97 to 135 s each on 16 vCPUs (AMD EPYC, Intel Xeon).", "optB88-vdW single point on a slab in our DFT code, with a search for lower electronic states, 2 runs (72 to 75 atoms): 41 to 48 s each on 16 vCPUs (AMD EPYC, Intel Xeon).", "RPBE single point on a slab in our DFT code, with a search for lower electronic states, 2 runs (72 to 75 atoms): 29 to 38 s each on 16 vCPUs (AMD EPYC, Intel Xeon).", "searches for saddles and their ends with a learned potential, and not DFT (75 atoms): 17 s on one shared H100.", "rev-vdW-DF2 force constants of an adsorbate by finite differences in our DFT code (75 atoms): 294 s on 16 vCPUs (Intel Xeon)."]}